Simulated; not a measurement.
{"formula": "K3InP2", "space_group": "Ibam", "property": "electric field gradients and quadrupole couplings", "method": {"name": "r²SCAN+rVV10", "program": "dft", "known_error": "In our tests on 74 crystals, 83 quadrupole couplings of various elements lay typically 10% from the measured ones, and within 25% four times in five, though small ones can be far off."}, "notes": ["The gradients are for atoms at rest. Vzz is the tensor's principal value of largest size. A coupling is the size of eQVzz/h, for the isotope's tabulated quadrupole moment Q (Stone, IAEA, INDC(NDS)-0833, 2021). A site's number counts its element's sites in the structure's order.", "Spin–orbit coupling is left out, which can move the gradients at and beside In. In our tests it moved some heavy elements' by next to nothing, and Bi's in Bi₂Se₃ by over half.", "The remaining notes are on the crystal's structure and ground state.", "The gap in r²SCAN+rVV10 is typically 20 to 30% too narrow, by our tests."], "values": {"sites": {"K1": {"Vzz_1e21_V_per_m2": -3.35, "asymmetry": 0.3, "isotope": "39K", "quadrupole_coupling_size_MHz": 4.89, "highest_NQR_line_MHz": 2.48}, "K2": {"Vzz_1e21_V_per_m2": -2.89, "asymmetry": 0.48, "isotope": "39K", "quadrupole_coupling_size_MHz": 4.21, "highest_NQR_line_MHz": 2.19}, "In": {"Vzz_1e21_V_per_m2": 0.42, "asymmetry": 0.08, "Vzz_axis": "along b", "isotope": "115In", "quadrupole_coupling_size_MHz": 7.76, "highest_NQR_line_MHz": 1.29}, "P": {"Vzz_1e21_V_per_m2": -6.58, "asymmetry": 0.07}}}, "structure": {"cell": {"a": 7.57, "b": 14.45, "c": 6.755}, "sites": [["K", "4a", 0, 0, 0.25], ["K", "8j", 0.207, 0.3174, 0], ["In", "4b", 0.5, 0, 0.25], ["P", "8j", 0.1905, 0.5982, 0]], "relaxed_in": "r²SCAN+rVV10", "starting_structure": "a calculated one from the Materials Project"}, "ground_state": {"method": "r²SCAN+rVV10", "program": "dft", "energy_above_hull_meV_per_atom": 0, "magnetic_order": "none"}, "notes_on_the_results": {"notes": ["By Löwdin's projections, In's p orbital along the axis of Vzz holds 0.67 electrons, and the two across it 0.62 each on average. These counts move charge from anions to cations, so they compare only between sites with like neighbours, and to about 0.03 electron. In our tests an imbalance of under 0.2 electron followed the gradient poorly."]}, "run_times": {"this_property": ["r²SCAN+rVV10 single point with electric field gradients (12 atoms, 120 k-points): 21 s on 4 vCPUs (AMD EPYC).", "r²SCAN+rVV10 single point (12 atoms, 120 k-points): 31 s on 4 vCPUs (AMD EPYC).", "Together these used 3.5 vCPU-minutes."]}}